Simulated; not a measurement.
{"formula": "BaCuCrTe3", "space_group": "Cmcm", "property": "band gap", "method": {"name": "HSE06, without phonons or spin–orbit coupling", "program": "dft", "known_error": "In our tests HSE06 left no gap in two magnets that are measured to have one of about 1 eV or more."}, "notes": ["The calculation keeps the crystal's symmetry, so it could miss a gap that needs orbitals or charges to order, or atoms to pair.", "The remaining notes are on the crystal's structure and ground state.", "r²SCAN+rVV10 can give a metal moments that are too large, or that the real one lacks, and can choose the wrong order."], "caution": "The crystal's structure or ground state is in some doubt; see the notes after the results.", "structure": {"cell": {"a": 4.264, "b": 14.19, "c": 10.842}, "sites": [["Ba", "4c", 0, 0.2416, 0.25], ["Cu", "4c", 0, 0.5381, 0.25], ["Cr", "4a", 0, 0, 0], ["Te", "4c", 0, 0.9362, 0.25], ["Te", "8f", 0, 0.3728, 0.5412]], "relaxed_in": "r²SCAN+rVV10", "starting_structure": "a calculated one from the Open Quantum Materials Database"}, "values": {"band_gap_eV": 0.0}, "ground_state": {"method": "r²SCAN+rVV10", "program": "dft", "energy_above_hull_meV_per_atom": 58, "band_gap_eV": 0.0, "band_gap_with_spin_orbit_eV": 0.0, "magnetic_order": "ferromagnetic", "kind_of_order_is_decided_in_this_method": false}, "notes_on_the_results": {"notes": ["It isn't counted as a half-metal in HSE06: the minority spin has a gap of 1.29 eV, but the Fermi level lies at or beyond its lower edge.", "The remaining notes are on the crystal's structure and ground state.", "The magnetic order is undecided, since the lowest states are too close to rank with confidence."]}, "run_times": {"this_property": ["HSE06 single point with band energies (12 atoms, 81 k-points, bands at 7 k-points, spin-polarised): 1.7 min on 16 vCPUs (AMD EPYC).", "HSE06 single point with band energies (12 atoms, 81 k-points, bands at 7 k-points, spin-polarised): 59 s on 32 vCPUs (AMD EPYC).", "PBEsol+U single point, 2 runs (12 atoms, 10 k-points, spin-polarised): 9 s each on 4 vCPUs (AMD EPYC).", "PBEsol+U search for the lowest filling of the orbitals (12 atoms, 10 k-points, spin-polarised, light settings): 12 s on 4 vCPUs (AMD EPYC).", "Together these used 60 vCPU-minutes."]}}